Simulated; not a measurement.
{"film": "amorphous In₂O₃", "defect": "an oxygen vacancy", "method": "Plane-wave PAW DFT in VASP 6.6.1, with the potentials In_d, Ga_d_GW, Zn, O and H, at 450 eV, in a periodic amorphous cell of about 72 metal atoms, made self-consistent at the one k-point (¼, ¼, ¼). Each run begins with a rough one in PBEsol, which in a charged cell gives a BRMIX warning, as it starts from neutral atoms. Every run is a single point at a structure that r²SCAN relaxed in our DFT code, in a cell that a learned potential had quenched. A defect's structure is a minimum from a search about one site. It needn't be the lowest there, nor its charge the stable one. The cell has one defect for about 100 O, and a uniform background cancels any charge. Its O are matched to the perfect film's by the least movement, which also names any vacant site, and a distance from the defect is from the nearest of that site and its H. r²SCAN and LAK are meta-GGAs, and HSE06 is a screened hybrid. A shift is a core electron's binding energy, as XPS sees it, less its element's mean in the perfect cell. An initial-state shift has no hole, and is that of the depth of r²SCAN's 1s level, for the metals too. A shift with the hole comes from the cost in total energy of taking an electron from one atom's O 1s, In 3d, Ga 2p or Zn 2p shell and out of the cell, while the valence electrons relax, without spin, and the atoms and the other core electrons are held. That cost less the 1s level's depth is set against its mean over eight O, or two atoms of that metal, drawn at random from the perfect cell, and the difference is added to the initial-state shift. A defect's cell is aligned with the perfect one on the levels of the half of the atoms that lie furthest from the defect. The atoms described are any hydroxyl's O, the nearest metal to any H on metal and, where electrons are trapped, the nearby metal or pair of metals whose spheres gain most s electrons in r²SCAN. Beside an H, those must also match the metals that hold the electrons in our DFT code. If that leaves no O or no metal, the most changed one is added, which is that within 4 Å whose 1s level the defect moves most, up or down. In, Ga and Zn count as bonded to O within 2.65, 2.35 and 2.5 Å, and to H within 2.45, 2.2 and 2.25, and H to O within 1.3.", "film's_making": "The film is modelled by 7 cubic, periodic and stoichiometric cells of 180 atoms, with no surface and no hydrogen of their own. A learned potential cooled each from a melt, at 30 K/ps from 1,900 to 700 K, at no pressure. Most compositions were cooled more slowly, but those like this one then tend to crystallise. 5 more of this film's cells were dropped for beginning to crystallise. r²SCAN relaxed the cells to zero pressure, though a cube keeps a shear stress of about 1 GPa, and aged them: it put a vacancy (neutral, and +2) or a proton at each O, or a hydride beside each metal atom, relaxed, undid that and relaxed again, and kept any form that was over 0.04 eV lower with no O–O or metal–metal bond. A wider search can still find lower ones. A sputtered or ALD film isn't made so, and its structure may differ.", "known_errors": "An initial-state shift can have the wrong sign beside a defect: in our first 450 or so defects, r²SCAN's hole added 0.4 to 1.0 eV at a hydroxyl, and took 0.3 to 1.0 eV from a metal with trapped electrons, 0.2 ± 0.1 from a hydride's metal and 0.1 ± 0.2 from an O beside a vacancy. Beside a charged defect that was alone, with no free carriers, the shifts would be roughly 0.2 eV higher for each positive charge and lower for each negative one, which can be 100% of them, and that isn't added. The few drawn atoms leave the zero of the shifts with a hole unsure by about 0.04 eV, or 8% of a shift of 0.5 eV. In five defects' cells, a cutoff of 600 eV or four k-points moved r²SCAN's shifts by at most 0.01 eV, or 2% of their mean size. Between gases, such shifts were within about 5% of those of PySCF with all electrons, though each metal had only two or three gases. No larger cell was tried, and no second code has repeated a film.", "lab_check": "Against hydroxyls' measured O 1s shifts in eight crystalline hydroxides and oxyhydroxides, r²SCAN's were 14% (0.16 eV) off on average, mostly too small, which passes our bar of 25%. LAK's and HSE06's were 12% off. In amorphous InGaZnO₄, ZnGa₂O₄ and ZnAl₂O₄, seven separations of O 1s from a metal's line, less the same in that metal's own oxide, were 92% (0.23 eV) off in r²SCAN, which misses that bar, though the sources themselves scatter by 0.1 to 0.3 eV. The shifts of metal–metal bonds in GaSe and InSe had the right sign and were 33% too small, but are too few for a test. No shift at a vacancy or a hydride was checked.", "series": "XPS shifts: oxygen vacancies in amorphous In₂O₃", "cell": {"name": "cell 1, site 163", "atoms_with_no_defect": "In72 O108", "side_Å": 13.46, "film's_density_g/cm³": 6.77}, "charge": "+2", "metals_about_the_vacant_site_in_the_perfect_film": "In3", "atoms_within_4_Å_of_the_defect_or_described_below,_by_their_numbers_in_this_cell,_xyz_in_Å": "the vacant site: 0.00 0.00 0.00; O 107: -0.56 0.11 1.39; O 74: -0.69 -0.15 -1.56; In 71: 0.84 -1.41 1.24; In 68: -2.06 -0.17 0.04; In 26: 0.69 1.39 -1.74; O 113: -0.38 3.01 -0.55; O 103: 2.27 2.07 -0.46; O 77: 2.33 -0.06 2.11; O 100: 2.04 -2.41 -0.16; O 126: -0.70 -2.91 1.26; In 27: -1.18 1.09 3.08; O 119: 1.91 0.13 -2.95; In 54: -1.69 -1.79 -2.58; O 153: -3.26 1.48 -0.52; O 139: -2.98 -1.89 -0.90; In 58: 1.27 3.30 0.91; O 102: 0.42 2.60 2.75; In 21: 3.59 1.17 0.99; O 94: -0.87 -3.50 -1.60", "about_this_form": ["The film doesn't go back once this defect is undone, so its changes include a lasting rearrangement."], "atoms": [{"line": "O 1s of atom 100", "is": "the most changed O within 4 Å", "neighbours_(and_how_many_O_each_metal_has)": "In at 2.10 Å (5 O), In at 2.10 Å (5 O), In at 2.10 Å (5 O)", "from_the_defect_Å": 3.16, "in_the_perfect_film": "In at 2.12 Å (6 O), In at 2.12 Å (5 O), In at 2.19 Å (5 O)", "moved_from_there_Å": 0.63, "initial-state_shift_in_r²SCAN_eV": 0.35, "of_which_the_change_from_the_perfect_film_eV": 0.51, "shift_with_the_hole_eV": {"r²SCAN": 0.35, "LAK": 0.38, "HSE06": 0.37}}, {"line": "In 3d of atom 68", "is": "the most changed metal within 4 Å", "neighbours": "O at 2.04, 2.11, 2.11, 2.14 and 2.17 Å; nearest metal In at 3.10 Å", "from_the_defect_Å": 2.07, "in_the_perfect_film": "O at 2.08, 2.12, 2.15, 2.17 and 2.24 Å; nearest metal In at 3.08 Å", "moved_from_there_Å": 0.59, "initial-state_shift_in_r²SCAN_eV": -0.22, "of_which_the_change_from_the_perfect_film_eV": -0.63, "shift_with_the_hole_eV": {"r²SCAN": -0.17, "LAK": -0.19, "HSE06": -0.17}}], "other_atoms_within_4_Å": {"columns": "the atom (and its neighbours), its distance from the defect in Å, its initial-state shift in r²SCAN, and the change in that from the perfect film, in eV", "rows": ["O 107 (In3, was In4) 1.50 0.20 0.08", "O 74 (In3, was In4) 1.71 -0.16 0.05", "In 71 (5 O, was 6 O) 2.06 0.13 0.40", "In 26 (5 O, was 6 O) 2.33 0.36 0.26", "O 113 (In4) 3.08 0.36 0.25", "O 103 (In4) 3.11 0.87 0.08", "O 77 (In3, was In4) 3.14 0.13 0.02", "O 126 (In3) 3.25 -0.63 -0.03", "In 27 (5 O) 3.48 0.17 0.29", "O 119 (In3) 3.52 0.07 0.10", "In 54 (6 O) 3.56 -0.42 -0.44", "O 153 (In4) 3.61 0.14 -0.23", "O 139 (In4) 3.65 0.13 -0.43", "In 58 (5 O) 3.65 0.71 0.28", "O 102 (In4) 3.81 0.44 0.22", "In 21 (6 O) 3.91 -0.04 -0.09", "O 94 (In3) 3.95 -0.80 -0.49"]}, "initial-state_shifts_in_r²SCAN_of_the_cell's_107_O": {"mean_change_from_the_perfect_film_of_the_12_within_4_Å_eV": 0.01, "greatest_eV": {"here": 0.87, "at_the_same_sites_in_the_perfect_film": 0.79}, "number_over_+0.8_eV": {"here": 2, "at_the_same_sites_in_the_perfect_film": 0}}, "rough_addition_to_the_shifts_beside_the_defect_if_it_were_alone,_with_no_background_or_free_carriers,_as_a_point_charge_in_the_film's_calculated_static_permittivity_eV": 0.31, "mean_seconds_for_one_hole_on_16_vCPUs,_with_the_last_two_starting_from_r²SCAN's_orbitals": {"the start in PBEsol": 218, "r²SCAN": 303, "LAK": 428, "HSE06": 2050}, "run_times": ["r²SCAN ground state, with core levels and field gradients, in VASP, 2 runs (179 to 180 atoms): 620 to 709 s each on 16 vCPUs (AMD EPYC, Intel Xeon).", "single points with a core hole in r²SCAN, then LAK, then HSE06, in VASP, 2 runs (179 atoms): 2,383 to 3,617 s each on 16 vCPUs (AMD EPYC).", "LAK ground state, with core levels and field gradients, in VASP (179 atoms): 1,025 s on 16 vCPUs (AMD EPYC).", "HSE06 ground state, with core levels and field gradients, in VASP (179 atoms): 2,860 s on 16 vCPUs (AMD EPYC)."]}